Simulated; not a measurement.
{"formula": "Pr2MoTe4O14", "space_group": "P-1", "property": "band gap", "method": {"name": "HSE06, without phonons or spin–orbit coupling, but for the values that name the coupling", "program": "our DFT code"}, "notes": ["Real 4f levels can lie within the gap, and absorb light below it.", "Coordinates of k are in the reciprocal axes of the conventional cell.", "The remaining notes are on the crystal's structure and ground state.", "Pr is calculated as trivalent, with its 4f electrons held in the core, so their moment and levels are left out. Its PAW file is pslibrary's, regenerated with an added f projector that was set by agreement with VASP.", "Pr's filled 4f level can really lie above the anions' bands, and narrow the gap greatly. Pr₂O₃'s measured optical gap is 3.9 eV (quoted by Boust et al., arXiv:2110.00400), while in our test HSE06 gave 5.3 with Pr's 4f shell frozen.", "The ground state's values with spin–orbit coupling are our DFT code's without it, plus the changes that VASP finds in r²SCAN, since our DFT code can't add it with our PAW files that hold 4f electrons in the core."], "values": {"band_gap_eV": 4.43, "gap_type": "indirect", "valence_top_at": "zone-boundary point k = (0.5, 0.5, 0)", "conduction_bottom_at": "Γ", "least_direct_gap_eV": 4.7, "least_direct_gap_at": "Γ", "band_gap_with_spin_orbit_eV": 4.41, "least_direct_gap_with_spin_orbit_eV": 4.67}, "structure": {"cell": {"a": 7.02, "b": 10.038, "c": 10.219, "alpha": 89.82, "beta": 72.62, "gamma": 86.7}, "sites": [["Pr", "2i", 0.1481, 0.1941, 0.4141], ["Pr", "2i", 0.2835, 0.9613, 0.7125], ["Mo", "2i", 0.0244, 0.4641, 0.7324], ["Te", "2i", 0.1406, 0.2277, 0.04], ["Te", "2i", 0.2391, 0.8923, 0.2189], ["Te", "2i", 0.4222, 0.6673, 0.8733], ["Te", "2i", 0.4392, 0.7073, 0.4549], ["O", "2i", -0.0017, 0.9141, 0.3634], ["O", "2i", 0.0832, 0.1077, 0.1888], ["O", "2i", 0.1061, 0.3839, 0.5691], ["O", "2i", 0.1046, 0.6441, 0.1428], ["O", "2i", 0.1323, 0.3887, 0.2671], ["O", "2i", 0.1957, 0.107, 0.8977], ["O", "2i", 0.2035, 0.789, 0.5681], ["O", "2i", 0.2089, 0.7957, 0.9048], ["O", "2i", 0.2393, 0.5093, 0.7732], ["O", "2i", 0.3648, 0.7347, 0.2898], ["O", "2i", 0.3745, 0.0066, 0.2987], ["O", "2i", 0.4062, 0.1469, 0.5468], ["O", "2i", 0.4284, 0.217, 0.0442], ["O", "2i", 0.483, 0.2722, 0.3076]], "relaxed_in": "r²SCAN", "starting_structure": "a measured one from the Crystallography Open Database"}, "ground_state": {"method": "r²SCAN", "program": "our DFT code", "energy_above_hull_meV_per_atom": 0, "band_gap_eV": 3.59, "band_gap_with_spin_orbit_eV": 3.56, "magnetic_order_without_4f_moments": "none"}, "notes_on_the_results": {"notes": ["The gap with spin–orbit coupling is HSE06's, less the 0.02 eV that the coupling takes from the gap in VASP's r²SCAN on this structure. That is only an estimate. The least direct gap with it is estimated in the same way. The coupling can't be added in our DFT code, since our PAW files with 4f electrons in the core are only scalar-relativistic."], "on_the_method": {"known_error": "In our tests on 35 oxides of early transition metals to which it gave over 4 eV, HSE06's gap was always wider than the measured one, mostly an edge of absorption, by 1.0 eV on average."}}, "run_times": {"this_property": ["Our DFT code, HSE06 single point with band energies (42 atoms, 12 k-points, bands at 7 k-points): 6.7 min on 32 vCPUs (AMD EPYC)."]}}